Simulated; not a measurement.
{"formula": "SrCa2Pd7B2", "space_group": "R-3m", "property": "electric field gradients and quadrupole couplings", "method": {"name": "r²SCAN", "program": "our DFT code", "known_error": "In our tests on 74 crystals, 83 quadrupole couplings of various elements lay typically 10% from the measured ones, and within 25% four times in five, though small ones can be far off."}, "notes": ["The gradients are for atoms at rest. Vzz is the tensor's principal value of largest size. A coupling is the size of eQVzz/h, for the isotope's tabulated quadrupole moment Q (Stone, IAEA, INDC(NDS)-0833, 2021). A site's number counts its element's sites in the structure's order."], "caution": "Some of these results are doubtful; see the notes after them.", "structure": {"cell": {"a": 5.553, "c": 22.786}, "sites": [["Sr", "3a", 0, 0, 0], ["Ca", "6c", 0, 0, 0.1466], ["Pd", "3b", 0, 0, 0.5], ["Pd", "18h", 0.1659, 0.8341, 0.3981], ["B", "6c", 0, 0, 0.3318]], "relaxed_in": "r²SCAN", "starting_structure": "a calculated one from the Open Quantum Materials Database"}, "values": {"sites": {"Sr": {"Vzz_1e21_V_per_m2": 10.6, "asymmetry": 0.0, "isotope": "87Sr", "quadrupole_coupling_size_MHz": 77.9, "highest_NQR_line_MHz": 13.0}, "Ca": {"Vzz_1e21_V_per_m2": -0.52, "asymmetry": 0.0, "isotope": "43Ca", "quadrupole_coupling_size_MHz": 0.51, "highest_NQR_line_MHz": 0.109}, "Pd1": {"Vzz_1e21_V_per_m2": -12.0, "asymmetry": 0.0, "isotope": "105Pd", "quadrupole_coupling_size_MHz": 192, "highest_NQR_line_MHz": 57.5}, "Pd2": {"Vzz_1e21_V_per_m2": -9.9, "asymmetry": 0.59, "isotope": "105Pd", "quadrupole_coupling_size_MHz": 158, "highest_NQR_line_MHz": 44.8}, "B": {"Vzz_1e21_V_per_m2": -0.5, "asymmetry": 0.0, "Vzz_axis": "along c", "isotope": "11B", "quadrupole_coupling_size_MHz": 0.488, "highest_NQR_line_MHz": 0.244}}}, "ground_state": {"method": "r²SCAN", "program": "our DFT code", "energy_above_hull_meV_per_atom": 47, "magnetic_order": "none"}, "notes_on_the_results": {"notes": ["By Löwdin's projections, B's p orbital along the axis of Vzz holds 0.90 electrons, and the two across it 0.78 each on average. These counts move charge from anions to cations, so they compare only between sites with like neighbours, and to about 0.03 electron. In our tests an imbalance of under 0.2 electron followed the gradient poorly.", "The gradient at Pd1 and Pd2 is what is left of large parts that cancel. In our repeats of gradients over 0.3 × 10²¹ V/m² that passed our other checks, our DFT code's and VASP's sizes differed by over a quarter at 3 of 36 sites of Pd and 12 of 55 of Pt.", "At Sr, Ca, Pd1 and Pd2, a coarser mesh of k-points may change the gradient by up to a quarter, or by 0.04 × 10²¹ V/m² where it is small."]}, "run_times": {"this_property": ["Our DFT code, r²SCAN single point with electric field gradients (12 atoms, 1,323 k-points): 14 s on 16 vCPUs (AMD EPYC).", "Our DFT code, r²SCAN single point with electric field gradients (12 atoms, 500 k-points): 20 s on 4 vCPUs (AMD EPYC).", "Our DFT code, r²SCAN single point (12 atoms, 500 k-points): 22 s on 4 vCPUs (AMD EPYC).", "Together these used 6.5 vCPU-minutes."]}}